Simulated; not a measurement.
{"formula": "Rb2OsCl5F", "space_group": "I4mm", "property": "a calculation that gave no result", "of": {"calculation": "magnetocrystalline anisotropy", "settings": {"functional": "r2SCAN", "self-consistent": false}}, "method": {"name": "magnetocrystalline anisotropy, for the crystal as relaxed in r²SCAN+rVV10", "program": "dft"}, "notes": ["The remaining notes are on the crystal's structure and ground state.", "Without a U, the gap in r²SCAN+rVV10 of a compound with moments on an open d shell can be several times too narrow.", "With spin–orbit coupling a gap in r²SCAN+rVV10 is usually too narrow, so it needn't be nearer the real one than the gap without.", "The magnetic orders were compared without spin–orbit coupling, which is strong on Os, and can change which is lowest.", "r²SCAN+rVV10 can choose the wrong magnetic order, or give one to a crystal that really has none."], "caution": "The crystal's structure or ground state is in some doubt; see the notes after the results.", "structure": {"cell": {"a": 7.049, "c": 9.303}, "sites": [["Rb", "4b", 0, 0.5, 0], ["Os", "2a", 0, 0, 0.246], ["Cl", "2a", 0, 0, 0.0001], ["Cl", "8c", 0.2363, 0.2363, 0.2504], ["F", "2a", 0, 0, 0.4521]], "relaxed_in": "r²SCAN+rVV10", "starting_structure": "a calculated one from the Alexandria database"}, "ground_state": {"method": "r²SCAN+rVV10", "program": "dft", "energy_above_hull_meV_per_atom": 7, "magnetic_order": "antiferromagnetic"}, "notes_on_the_results": {"notes": ["The anisotropy is not settled, since the spins' response to spin–orbit coupling could not be solved in second variation. Self-consistent runs, which don't need that response, weren't made.", "The remaining notes are on the crystal's structure and ground state.", "By the formula's charges, its Os has four 5d electrons, and in an octahedron spin–orbit coupling usually leaves such an ion with no moment (J = 0). So the real crystal may well have no moments on Os, and no order of them. In our tests K₂OsBr₆ and Ba₂YIrO₆ kept their moments even with the coupling, though both are really non-magnetic (Warzanowski et al., doi:10.1103/PhysRevB.108.125120, 2023; and Hammerath et al., arXiv:1707.06027, 2017)."]}, "run_times": {"this_calculation": ["r²SCAN single point with force-theorem magnetic anisotropy, stopped by an error (18 atoms, 32 k-points, spin-polarised): 80 s on 16 vCPUs (Intel Xeon).", "r²SCAN single point (18 atoms, 32 k-points, spin-polarised): 76 s on 4 vCPUs (Intel Xeon).", "pymatgen, Ewald sums of magnetic dipoles: 1 s on 4 vCPUs (AMD EPYC).", "Together these used 26 vCPU-minutes."]}}